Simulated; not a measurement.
{"formula": "Sr3WN4", "space_group": "Pmn2_1", "property": "point defect", "of": {"defect": "interstitial Sr"}, "method": {"name": "r²SCAN supercell at one k-point, searched from several starting structures in PBEsol, relaxed in VASP, given its energies by single points in our DFT code, corrected for its size, and set against HSE06's band edges", "program": "VASP 6.6.1 for the supercells' structures, with our DFT code for their energies, our DFT code for the band edges and the permittivity, and pydefect 0.10.1 for the correction", "known_error": "This sort of defect wasn't checked systematically, but donors' levels deeper than 0.1 eV were 0.4 eV from measured ones on average, and anion vacancies' 0.6 eV; formation energies were 0.5 eV off for Schottky and Frenkel pairs, nearly all in halides, and a like calculation of neutral oxygen vacancies was 0.8 eV off. All those tests but the oxygen vacancies' had VASP's energies for the supercells, and not our DFT code's. The cells weren't relaxed again in our DFT code, which would usually change the energies only slightly. A capture's relaxation and emission peak are more sensitive to that."}, "notes": ["Charges from +2 to 0 were calculated, in a supercell of 64 atoms whose images lie 11.4 Å apart. There, at one mean-value k-point, away from Γ, VASP relaxed seven defect structures with PBEsol, and then, with r²SCAN, the best at each charge that the defect held. A relaxation stops, often at its first step in the second functional, once it is predicted to gain under 4 meV more in the first or 8 meV in the second, and that gain is counted. One that runs out of steps may have up to 50 meV left. The size correction (after Kumagai and Oba) uses a static permittivity of 8.9 to 11.7 by axis.", "Only its likeliest places were calculated, so a lower one may have been missed. Only the nearest neighbours are listed, so longer bonds may be left out. HSE06 often makes so wide a gap too narrow, by a few tenths of an eV or, in the widest, by over 2 eV, so levels may lie further from one edge or both than is given, and one just inside the true gap may be missed. The edges' error also passes into the formation energies of charged states, and of those with a shallow or localised carrier.", "The remaining notes are on the crystal's structure and ground state.", "The gap in r²SCAN is typically 20 to 30% too narrow, by our tests."], "caution": "Some of these results are doubtful; see the notes after them.", "values": {"host_band_gap_eV": 3.13, "stable_charges": [2, 0], "further_charges_may_be_stable": true, "transition_levels": [{"charges": "+2/0", "above_valence_band_eV": 2.39, "below_conduction_band_eV": 0.74}], "formation_energy_with_fermi_level_at_valence_band_top_eV": {"+2": -1.55, "+1": 0.85, "0": 3.23}, "formation_energy_with_fermi_level_in_mid_gap_eV": 1.58, "growth_for_these_energies": {"favours_the_defect": "most", "chemical_potentials_from_elements_at_0_K_eV": {"Sr": -0.13}, "in_equilibrium_with": ["solid Sr₅W₂N₇ (structure by analogy)", "solid Sr₂N from the Materials Project"]}, "opposite_growth": {"chemical_potentials_from_elements_at_0_K_eV": {"Sr": -0.89}, "in_equilibrium_with": ["N₂ gas at 1000 K and 1 bar", "solid Sr₅W₂N₇ (structure by analogy)"], "adds_to_formation_energy_eV": 0.76}, "capture_of_a_carrier": {"charge_before": 0, "captures": "hole", "zero_phonon_line_eV": 2.38, "relaxation_energy_eV": 0.28, "mean_phonon_energy_meV": 46, "huang_rhys_factor": null, "classical_barrier_to_nonradiative_capture_eV": null, "emission_peak_if_radiative_eV": 2.1, "emission_width_at_300_K_eV": 0.32}}, "structure": {"cell": {"a": 7.922, "b": 6.885, "c": 5.69}, "sites": [["Sr", "2a", 0, 0.1437, 0], ["Sr", "4b", 0.2433, 0.3255, 0.4989], ["W", "2a", 0, 0.821, 0.4662], ["N", "2a", 0, 0.0878, 0.5459], ["N", "2a", 0, 0.8161, 0.142], ["N", "4b", 0.2023, 0.692, 0.5525]], "relaxed_in": "r²SCAN", "starting_structure": "a calculated one from the Open Quantum Materials Database"}, "ground_state": {"method": "r²SCAN", "program": "our DFT code", "energy_above_hull_meV_per_atom": 49, "magnetic_order": "none"}, "notes_on_the_results": {"notes": ["Aligned by the mean electrostatic potential, HSE06's valence-band top lies 0.49 eV below r²SCAN's, and its conduction-band bottom 0.16 eV above r²SCAN's, whose gap is 2.48 eV with the supercell's settings. These values leave out spin–orbit coupling, which hardly changes the ground state's gap. Unless it is said below, a deep level stays put while those edges move, so its depth changes by that edge's shift.", "The formation energies and levels are from single points in our DFT code with r²SCAN, at the same k-point, on the structures that VASP relaxed: the perfect cell's and the defect's at charges of +2, +1 and 0. The elements' energies are our DFT code's too, as the chemical potentials are. The structures, the spins, the orbitals that decide which states count and the relaxation that follows a capture are VASP's. So are r²SCAN's own gap and band edges above.", "The level (+2/0) takes more than one electron at once, but there the charge +1 lies 0.01 eV higher, so near that a negative U isn't shown.", "At a charge of +2, it has 5 N at 2.56 to 2.68 Å and 3 Sr at 2.93 Å. At a charge of 0, it has 5 N at 2.53 to 2.71 Å, 1 Sr at 2.89 Å and 1 W at 2.96 Å, and 2 Sr atoms have moved 0.9 Å away from it.", "From its element at 0 K, whatever else that would form, it costs 0.13 eV less.", "At a charge of 0 the defect can capture a hole from the valence-band top, which frees 2.38 eV. The atoms then move, by 2.9 amu^½ Å in mass-weighted distance, and give 0.28 eV to phonons, so the emission peaks at 2.10 eV. Of that relaxation, 0.16 eV is the correction for the cell's size, mostly for the ions' polarisation beyond it. The motion and its forces are only those within the cell. By the forces that set off that motion, the phonons' mean energy is 46 meV. That makes the band 0.27 eV wide at half its height in the cold, and 0.32 eV at 300 K. The classical barrier to capture and the Huang–Rhys factor are too sensitive to the small forces that were left on the initial structure to be given. Any error in HSE06's gap passes into these energies. This capture is at the level (+1/0), 2.38 eV above the valence-band top and 0.75 eV below the conduction-band bottom. That isn't among the levels above, since the state at a charge of +1 misses being stable by 0.01 eV where it comes nearest. In that state, with one unpaired electron and 31% of the atoms' spin on one Sr, it has 5 N at 2.51 to 2.69 Å, 2 Sr at 2.90 to 3.07 Å and 1 W at 2.95 Å, and 2 Sr atoms have moved 0.9 Å away from it. Stiff modes rule the phonons' mean energy, so a Huang–Rhys factor made from it would be a lower bound. In our tests in GaN, this method's emission peaks were 0.15 to 0.9 eV too low.", "No run was made at a negative charge, since the search stops where PBEsol shows no level of the defect's own for more electrons, so such a state isn't ruled out.", "N₂ is taken as no richer than at 1000 K and 1 bar, and all else is at 0 K. With the Fermi level less than 0.77 eV above the valence-band top its energy is below zero, so it would form until it had pushed the Fermi level back.", "The remaining notes are on the crystal's structure and ground state.", "The crystal lies 49 meV per atom above another structure of this formula, one built by analogy with a form of Sr₃MoN₄, in space group C2/c."]}, "run_times": {"this_property": ["Our DFT code, r²SCAN single point (16 atoms, 36 k-points): 10 s on 4 vCPUs (AMD EPYC).", "Our DFT code, HSE06 single point with band energies (16 atoms, 36 k-points, bands at 1 k-point): 65 s on 16 vCPUs (AMD EPYC).", "Our DFT code, r²SCAN single point with band energies (16 atoms, 90 k-points, bands at 4 k-points): 20 s on 4 vCPUs (AMD EPYC).", "Our DFT code, r²SCAN DFPT Γ-point phonons, permittivity and Born charges with their ground state (16 atoms, 48 k-points, further k-points of its own for the field's response): 57 s on 16 vCPUs (AMD EPYC).", "pydefect, finite-size charge corrections, 12 runs: 2 to 3 s each on 4 vCPUs (AMD EPYC), summing to 27 s.", "Our DFT code, r²SCAN single point, 4 runs (1 k-point): from 25 s (65 atoms, charged cell) to 50 s (65 atoms, spin-polarised, charged cell) on 4 vCPUs (Intel Xeon), summing to 2.1 min.", "Its runs, timed or not, include those on the perfect crystal, and any on an element, but not those behind its hull of competing phases."]}}